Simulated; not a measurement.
{"formula": "Tl2CrHf2S6", "space_group": "C2/m", "property": "effective masses", "method": {"name": "r²SCAN without spin–orbit coupling or phonons, as the bare bands' conductivity masses, averaged over each edge's carriers at 300 K", "program": "The DFT code and BoltzTraP2 26.3.1", "known_error": "We have no test on magnets, whose masses depend strongly on the functional."}, "notes": ["A carrier's mass is the harmonic mean over directions.", "The distance to the next band is the least at one k-point, among the states within 0.1 eV of the edge.", "Spin–orbit coupling on its heavy atoms can change the masses markedly.", "The moments are held in their order, which a real crystal may have lost at 300 K. Another order, even of nearly the same energy, can halve or double a heavy mass.", "The remaining notes are on the crystal's structure and ground state.", "r²SCAN can choose the wrong magnetic order, or give one to a crystal that really has none."], "caution": "Some of these results are doubtful; see the notes after them.", "structure": {"cell": {"a": 6.341, "b": 11.067, "c": 7.908, "beta": 105.03}, "sites": [["Tl", "4g", 0, 0.1638, 0], ["Cr", "2c", 0, 0, 0.5], ["Hf", "4h", 0, 0.3301, 0.5], ["S", "4i", 0.2675, 0, 0.3224], ["S", "8j", 0.2348, 0.1689, 0.6904]], "relaxed_in": "r²SCAN", "starting_structure": "a calculated one from the Alexandria database"}, "values": {"electron_mass_mₑ": 1.2, "electron_masses_by_direction_mₑ": {"along b": 0.53, "along a": 2.2, "normal to the ab plane": 3.5}, "electron_density_of_states_mass_mₑ": 1.9, "effective_density_of_conduction_states_at_300_K_per_cm3": 6.4e+19, "distance_to_the_next_conduction_band_of_its_spin_eV": 0.12, "hole_mass_mₑ": 1.9, "hole_masses_by_direction_mₑ": {"along b": 1.1, "at 6° from [101]": 1.6, "at 6° from [10−1]": 11}, "hole_density_of_states_mass_mₑ": 3.4, "effective_density_of_valence_states_at_300_K_per_cm3": 1.6e+20, "distance_to_the_next_valence_band_of_its_spin_eV": 1.21}, "ground_state": {"method": "r²SCAN", "program": "dft", "energy_above_hull_meV_per_atom": 12, "magnetic_order": "antiferromagnetic"}, "notes_on_the_results": {"notes": ["The gap of these bands, 0.22 eV, is well under HSE06's, 1.20, but HSE06 can overstate the gaps of such compounds, so either may be the nearer.", "The real crystal may be a metal, without these band edges.", "The magnetic cell is twice as large as the crystal's primitive cell. That folds the bands, so the next band can be the same one, brought from another wavevector.", "The remaining notes are on the crystal's structure and ground state.", "Calculated moments can open a gap as narrow as this crystal's in one that is really a metal, as r²SCAN's do in TaSe₂, though a real gap may also be wider."]}, "run_times": {"this_property": ["r²SCAN single point with band energies, 6 runs (22 atoms, 180 k-points, spin-polarised): from 76 s (bands at 1 k-point) to 3.6 min (bands at 320 k-points) on 16 vCPUs (Intel Xeon), summing to 16 min.", "BoltzTraP2, band interpolation and Boltzmann transport (22 atoms, 10 bands, 513 irreducible k-points): 6 s on 4 vCPUs (AMD EPYC).", "Together these used 4.2 vCPU-hours."]}}